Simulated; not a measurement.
{"what": "The passage of one In atom through graphene with a four-atom hole (one C and its three neighbours).", "series": ["Metals through graphene with a four-atom hole (one C and its three neighbours) (the metal changes)", "In through openings in graphene (the opening changes)"], "method": "Plane-wave PAW DFT in our DFT code, with a smooth cutoff about 390 eV, Gaussian smearing of 0.05 eV, a dipole correction and a search for lower electronic states at each minimum and top. Structures, and every value that names no other method, are from r²SCAN+rVV10 on a shifted 2×2 k-mesh, at its own lattice constant. The values of HSE06+rVV10, rev-vdW-DF2, RPBE are single points at those structures, and not their own minima or saddles. HSE06's rVV10 has our DFT code's own fitted damping. RPBE has no dispersion. VASP 6.6.1 repeated r²SCAN+rVV10's single points with its own PAW datasets, at 600 eV. Each value under energies includes the change that r²SCAN+rVV10 gave on a shifted 4×4 k-mesh. The periodic cell is neutral, with one guest, and the sheet free-standing, with no substrate, metal film or field. Energies are static, with no zero-point or thermal terms, and with collinear spin and no spin–orbit coupling.", "search": "The learned potential PET-MAD-S 1.6 proposed the structures: it dropped the atom on up to ten spots of each face (or of one, where they're alike) and put it at 16 random places in the sheet, all within 3.0 Å of the defect's middle, and relaxed 5 ways through, of which 1 had its minima relaxed in DFT. The minima and tops given here were then relaxed in r²SCAN+rVV10, with every atom free and the cell fixed, the tops by a climbing elastic band. The atom was also dropped into the widest channel in r²SCAN+rVV10 itself. The path is the lowest over all those hops, which may be joined through copies by symmetry. Hops that looked far lower than the highest weren't climbed. No path was tried on which the atom stays behind in place of one of the sheet's, so a lower route may exist. The landings and the path were chosen on the coarser k-mesh. In choosing the deepest minimum, one more within 0.15 eV of the lowest was also compared on the finer one.", "lab_check": "The barriers are unchecked, as we found no measured one for a metal's passage through a known opening. Against related measurements, mostly on supported sheets or bulk crystals, r²SCAN+rVV10 missed two of our marks. Taking a top under the free atom's energy plus 0.3 eV as passable, it gave 4 of 5 reported outcomes (3 of them inferred with DFT's help), but not the only one that was blocked, Au at bilayer silica. For K on graphene it gave a binding 46% (0.46 eV) stronger, and a height just over 7% lower, than those on graphite, against marks of 25% and 7%. It met our marks on 6 bond lengths in graphene's holes (1.2% off on average; 4 are EXAFS fits of N-doped carbon powders) and on adatoms' sites and magnetism (5 of 6 right, but not Co's site).", "known_errors": "The search can miss a lower path or minimum. A second one, with other random starts and twice the effort, moved 5 of 58 random cases' barriers by over 0.1 eV: one down by 0.4 eV (53%), and four up by 8 to 14%. Another learned potential led DFT to a barrier over 0.1 eV lower in 2 of 27 (by 4 to 5%), and to such a deeper minimum in 1 of 28 (by 7% of its binding). Cells about twice as large moved 10 barriers by 0.05 eV on average (1.5% of their mean, but 45% of the smallest), and their binding energies by up to 7%, though the cases that depend most on the k-mesh weren't among them. In 4 cases VASP, on the same structures, differed by up to 0.02 eV in the barrier (at most 8%) and up to 0.13 eV in the binding energy (29% of that one).", "definitions": "A minimum counts if the guest has pulled none of the sheet's atoms from its place and lies within 3.8 Å of the defect's axis, or else only where no other was found. A landing is the lowest such one that an atom dropped from that side relaxed into, which can lie within the sheet, or at which the proposed paths stopped at over 0.5 Å from the middle on that side, if the way from there has the same top. A barrier is the path's top over that landing, so it leaves out the energy to get away again afterwards. The binding energy is the free atom's and the empty sheet's, less that of the deepest minimum that counts, which needn't lie on the path. A height is over the sheet's middle plane, as that lies about the atom. The solid metal is tetragonal In.", "empty_sheet": {"cell": "C68", "unstrained_lattice_constant_A": 2.455, "faces_are_alike": true, "widest_straight_channel_radius_to_the_nuclei_A": 2.25, "buckling_A": 0.0, "cell_moment_muB": {"r²SCAN+rVV10": 1.0, "HSE06+rVV10": 1.0, "rev-vdW-DF2": 0.0, "RPBE": 0.0, "r²SCAN+rVV10 in VASP": 1.0}, "about_the_moments": "On the finer k-mesh r²SCAN+rVV10 gives the cell 1.23 μB, so these moments, and the splitting of any levels, come partly from the coarser one.", "work_function_of_the_upper_face_eV": 4.83, "about": "This is the lowest form that was found from starts near the plain cut. One whose atoms have hopped to other sites could be lower.", "largest_move_as_the_opening_relaxed_A": 0.43}, "free_atom_moment_muB": {"r²SCAN+rVV10": 1.0, "HSE06+rVV10": 1.0, "rev-vdW-DF2": 1.0, "RPBE": 1.0, "r²SCAN+rVV10 in VASP": 1.0}, "outcome": "There is no barrier to give, as no path gave a reliable top.", "energies": {"binding_energy_eV": {"r²SCAN+rVV10": 2.41, "HSE06+rVV10": 2.54, "rev-vdW-DF2": 2.34, "RPBE": 1.81, "r²SCAN+rVV10 in VASP": 2.42}, "deepest_minimum_over_the_solid_metal_eV": {"r²SCAN+rVV10": 0.24}, "deepest_minimum_over_an_adatom_on_the_perfect_sheet_eV": {"r²SCAN+rVV10": -1.47, "HSE06+rVV10": -1.6, "rev-vdW-DF2": -1.39, "RPBE": -1.44}}, "agreement": {"binding_energy": "The 4 functionals span 0.73 eV (30% of r²SCAN+rVV10's value), and agree on the sign."}, "landing_from_above": {"height_A": 2.39, "nearest_neighbours_A": {"C": [2.61, 2.63, 2.76, 2.78, 2.85]}, "guest_hirshfeld_moment_muB": 0.0, "guest_bader_charge_e": 0.66, "largest_move_of_a_sheet_atom_A": 0.03, "cell_moment_muB": {"r²SCAN+rVV10": 0.0, "HSE06+rVV10": 0.0, "rev-vdW-DF2": 0.0, "RPBE": 0.0, "r²SCAN+rVV10 in VASP": 0.0}, "work_function_of_the_upper_face_eV": 4.44}, "path": {"about": "From above to below, in r²SCAN+rVV10, without the finer mesh. Energies count from the landing from above, and the images' include the smearing's entropy.", "steps": [{"minimum_eV": 0.0, "height_A": 2.39, "nearest_neighbours_A": {"C": [2.61, 2.63, 2.76, 2.78, 2.85]}}, {"hop": "its band gave no reliable top"}, {"minimum_eV": 0.03, "height_A": 2.09, "nearest_neighbours_A": {"C": [2.7, 2.78, 2.79]}}, {"hop": "climbed", "top_eV": 2.3, "images_height_A": [2.09, 1.81, 0.8, 0.09, 0.01, 0.04, 0.0, -0.04, 0.02], "images_eV": [0.1, 0.35, 2.3, 1.74, 1.61, 1.77, 2.2, 1.8, 1.58], "images_cell_moment_muB": [0.0, 0.0, 3.0, 3.0, 1.0, 3.0, 1.0, 1.0, 1.0], "its_dips_relaxed": [{"minimum_eV": 1.58, "height_A": -0.03, "nearest_neighbours_A": {"C": [2.25, 2.25, 2.38, 2.38]}}]}, {"minimum_eV": 1.58, "height_A": 0.02, "nearest_neighbours_A": {"C": [2.25, 2.25, 2.38, 2.38]}}, {"hop": "climbed", "top_eV": 2.32, "images_height_A": [0.02, -0.12, -0.71, -1.58, -2.04, -2.09], "images_eV": [1.58, 1.76, 2.32, 1.03, 0.03, 0.1], "images_cell_moment_muB": [1.0, 3.0, 3.0, 1.0, 0.0, 0.0], "its_dips_relaxed": [{"minimum_eV": 0.03, "height_A": -2.1, "nearest_neighbours_A": {"C": [2.69, 2.77, 2.79]}}]}, {"minimum_eV": 0.03, "height_A": -2.09, "nearest_neighbours_A": {"C": [2.7, 2.78, 2.79]}}, {"hop": "its band gave no reliable top"}, {"minimum_eV": 0.0, "height_A": -2.39, "nearest_neighbours_A": {"C": [2.61, 2.63, 2.76, 2.78, 2.85]}}], "crosses_this_far_from_the_axis_A": 0.4}, "structures": {"about": "Cartesian positions in Å, from r²SCAN+rVV10, of the guest and of 24 of the sheet's atoms about its way.", "cell": [[14.728, 0.0, 0.0], [-7.364, 12.755, 0.0], [0.0, 0.0, 14.0]], "empty": ["C -0.87 2.08 0.00", "C -2.41 4.20 0.00", "C -1.16 3.49 0.00", "C 1.37 -1.79 0.00", "C 2.44 -2.75 0.00", "C 2.23 -0.29 0.00", "C 3.61 -0.74 0.00", "C 0.87 2.08 0.00", "C 2.08 1.20 0.00", "C 0.00 4.28 0.00", "C 1.16 3.49 0.00", "C 0.00 5.67 0.00", "C 3.50 2.02 0.00", "C 4.80 1.39 0.00", "C 2.41 4.20 0.00", "C 3.61 3.46 0.00", "C -3.61 -0.74 0.00", "C -2.44 -2.76 0.00", "C -2.24 -0.28 0.00", "C -3.50 2.02 0.00", "C -2.09 1.21 0.00", "C -3.61 3.47 0.00", "C -1.37 -1.79 0.00", "C 0.00 -2.41 0.00"], "landing_from_above": ["In 0.03 2.73 2.39", "C -0.85 2.07 0.00", "C -2.41 4.21 0.00", "C -1.16 3.50 0.00", "C 1.37 -1.78 0.00", "C 2.45 -2.75 0.00", "C 2.23 -0.30 0.00", "C 3.61 -0.74 0.00", "C 0.85 2.07 0.00", "C 2.10 1.18 0.00", "C 0.00 4.29 0.01", "C 1.16 3.50 0.00", "C 0.00 5.69 0.00", "C 3.49 2.01 0.00", "C 4.80 1.39 0.00", "C 2.41 4.21 0.00", "C 3.61 3.46 0.00", "C -3.61 -0.74 0.00", "C -2.45 -2.75 0.00", "C -2.24 -0.29 0.00", "C -3.49 2.01 0.00", "C -2.10 1.19 0.00", "C -3.61 3.47 0.00", "C -1.37 -1.79 0.00", "C 0.00 -2.40 0.00"]}, "run_times": ["relaxation with r²SCAN+rVV10 in our DFT code (2 atoms): 4 s on 8 vCPUs (AMD EPYC).", "starting structures, relaxed by the learned potential PET-MAD-S 1.6 (68 atoms): 57 s on 4 vCPUs (AMD EPYC).", "r²SCAN+rVV10 relaxations in our DFT code, with searches for lower electronic states, 26 runs (68 to 69 atoms): 73 to 285 s each on 16 vCPUs (AMD EPYC, Intel Xeon).", "a search for resting places and paths, by the learned potential PET-MAD-S 1.6 (69 atoms): 317 s on 8 vCPUs (Intel Xeon).", "r²SCAN+rVV10 climbing elastic band in our DFT code, with a search for lower electronic states at its top, 5 runs (69 atoms): 90 to 3,928 s each on 16 vCPUs (AMD EPYC, Intel Xeon).", "single points in our DFT code, with searches for lower electronic states, by r²SCAN+rVV10, rev-vdW-DF2, RPBE, 4 runs (1 to 69 atoms): 236 to 368 s each on 16 vCPUs (AMD EPYC, AMD EPYC 9755).", "HSE06+rVV10 single point in our DFT code, started from r²SCAN+rVV10's, with searches for lower electronic states, 3 runs (1 to 69 atoms): 27 to 44 s each on one H200.", "r²SCAN+rVV10 relaxation of the solid metal in our DFT code (1 atoms): 24 s on 8 vCPUs (AMD EPYC)."]}